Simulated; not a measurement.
{"film": "amorphous InGaZnO₄ of low density (5.53 g/cm³)", "defect": "one Cl in place of an O", "series": "Cl atoms in place of O in amorphous InGaZnO₄ of low density (5.53 g/cm³), from site to site", "method": "Plane-wave PAW DFT in our DFT code, at the one k-point (¼, ¼, ¼) and at the film's own fixed lattice. r²SCAN found the structures, with the middle of a smooth cutoff at 330 eV in the searches and then at 540 eV. HSE06, DD-PBE0 and HISS are single points at those structures, at 510 eV. DD-PBE0 has 1/ε∞ = 0.292 of exact exchange, by the film's calculated ε∞, and HISS is a double range-separated hybrid. An even number of electrons was relaxed without spin, and then tested for a lower magnetic state in r²SCAN, but not in the hybrids. \"HSE06, relaxed\" is no single point, but has each structure converged again in HSE06. At each charge DFT relaxed starting structures about the site. Where a first round of those gave a form of the wanted sort, with an even number of electrons, a learned potential proposed more. The lowest form of that sort was taken, which needn't be the lowest in the cell. Where hops were searched, it then settled, step by step, into any lower minimum that it reaches with its charge kept, either over less than 0.2 eV or, if that minimum is no hop away, by a way no higher than its lowest hop. The film wasn't annealed about it. At +1 it's the ion Cl⁻ at the chosen O's site, or within 2.5 Å of it. At −1, r²SCAN searched for a form that traps two further electrons on metals, of which one lies within 4.2 Å of that site or of the ion. Where there is none, or the level (+1/−1) lies over the conduction edge, it's a shallow donor as far as this search shows, and any such trap is at most metastable. Its starts had the ion at or beside its site, so that form and level are for an ion that has had no time to diffuse away. Parting into a neutral vacancy and a distant ion is often lower, and is estimated apart, where both were calculated. That adds the vacancy's formation energy to that of the added ion that is its cell's lowest in r²SCAN, with no interaction or barrier. Charge 0 wasn't searched, since all three traps of one electron that we tested gave it to the band in a larger cell. A formation energy has the Fermi level at the same method's conduction edge, counts Cl from ½Cl₂ and O from ½O₂ at rest, and has Kumagai and Oba's correction for a charge's images. A level (q/q′) is the Fermi level at which those charges' lowest forms tie. Unless they say otherwise, levels are counted from the same method's conduction edge in the perfect cell, with its atoms at rest, so a positive one is in the band. The valence edge is that cell's highest filled level, and a level under it means that the holes would rather be in the band. Two charges' forms may lie at different places, and what is calculated from both then includes the energy of that move. The edges are from a 2×2×2 mesh through Γ. Electrons that spread over more than a quarter of the atoms are the band's, and give no value. Atoms' charges and spins, lengths and harmonic wavenumbers are r²SCAN's, the last with all but the defect's own atoms held. A free energy adds the ideal gases, those atoms' modes and an O₂'s spin states, less the chosen O's three modes for each O of the film that those atoms include or replace, and no other change in the film's vibrations or edges. To see whether the glass itself had relaxed, each of r²SCAN's forms was undone and relaxed, which can miss a gain. A form one hop away wasn't, and may include one. It's the end of a hop that was recorded, and others may end lower. In, Ga and Zn count as bonded to O, F or N within 2.65, 2.35 and 2.5 Å, and to Cl within 0.35 more. Two anions are bonded within 2.1 Å, or 2.3 with Cl. A metal's count of O leaves out an added O₂. Its bond to O is broken or made if it passes that length by 0.15 Å on both sides. Coordinates are in Å from the middle of the defect's anions, or from the O that has most of a lone hole, as are a form's distances to the chosen site and to other forms. The film's change leaves out any atom that is added or taken out, with its bonds.", "film's_making": "The film is modelled by 8 cubic, periodic and stoichiometric cells of 168 atoms, with no surface and no hydrogen of their own. A learned potential cooled each from a melt, at 10 K/ps from 1,900 to 700 K, in a swollen box that it then released, which left it less dense, with wider voids. r²SCAN relaxed the cells to zero pressure, though a cube keeps a shear stress of about 1 GPa, and aged them: it put a vacancy (neutral, and +2) or a proton at each O, or a hydride beside each metal atom, relaxed, undid that and relaxed again, and kept any form that was over 0.04 eV lower with no O–O or metal–metal bond. A wider search can still find lower ones. A sputtered or ALD film isn't made so, and its structure may differ.", "known_errors": "At 30 sites of ten such defects in three compositions, r²SCAN's search was repeated with up to twice the starts and other random shakes. Of their 55 forms, 51 kept their energy within 0.05 eV. The other four differed by 0.3 to 0.5 eV (20 to 35% of r²SCAN's mean gap), two each way, so a search can miss a lower form. The two that fell were among the five traps beside F or Cl, so the level (+1/−1) may well be too high, there by 0.15 eV. In cells four times as large, relaxed again in r²SCAN at the lower cutoff and with no new search, 55 formation energies moved by 0.13 eV, and 39 levels by 0.12 (root mean squares; both about 9% of that gap). Those of charged added O, of two holes and of two trapped electrons moved by up to 0.5. At the same structures, 16 r²SCAN levels differed in VASP by 0.04 eV, and 47 formation energies by 0.08 (root mean squares; 3 and 6% of that gap). At 15 sites this defect's formation energy at +1 was higher there, by 0.13 eV (9%) on average, for a reason that we haven't traced. From each method's conduction edge, 27 two-electron levels of added O, and of N, F or Cl in an O's place, lay on average 0.60 eV higher in r²SCAN than in the RPA with G₀W₀'s edge, and 0.42 higher in HSE06 (20 and 14% of G₀W₀'s gap). DD-PBE0's and HISS's differed from the RPA's by 2 and 4% of it (root mean squares).", "lab_check": "No energy or level of this defect in an amorphous film was compared with a measurement, so those and their trends with composition are unchecked. In crystals, the enthalpies of making ZnCl₂, GaCl₃ and InCl₃ from their metals' oxides and Cl₂, with O₂ given off, were compared with measured ones, at 298 K and with r²SCAN's harmonic modes. HSE06's were 0.06 eV off for each Cl (a root mean square; 25% of these small enthalpies), within our bar of 0.2 eV, r²SCAN's 28%, DD-PBE0's 24% and HISS's 9%. HSE06's changes between metals were off by 12% of the measured changes, within our bar of 50%. None has dispersion, which would lower these open crystals, so errors may cancel there. HSE06's gap of amorphous InGaZnO₄ is 21% under measured ones, and DD-PBE0's and HISS's are 8 to 9% over.", "cell": {"atoms": "In24 Ga24 Zn24 O96", "side_Å": 13.09, "film's_density_g/cm³": 5.53}, "site": "cell 5, site 152 (In2Zn2), an O that was chosen at random, apart from its cell's others", "that_O_in_the_perfect_film": {"its_metals_(and_how_many_O_each_has)": "Zn at 2.07 Å (4 O), In at 2.09 Å (5 O), In at 2.15 Å (5 O), Zn at 2.17 Å (5 O)", "Bader_charge_e": -1.28, "electron's_potential_energy_over_the_mean_at_O_eV": 0.23, "atoms_within_3.5_Å_of_it_xyz": "O 0.00 0.00 0.00; Zn 0.17 2.04 -0.31; In -1.00 -0.21 1.82; In 2.12 -0.14 -0.29; Zn -0.50 -2.06 -0.48; O 1.85 1.90 0.53; O -1.08 -1.26 -2.15; O 1.64 -2.33 -0.22; O -1.77 -2.14 1.29; O 0.51 2.12 -2.26; O -2.79 0.86 1.29; O 0.52 -1.59 2.78; O 2.84 -0.41 1.68; O -0.16 1.03 3.19"}, "cell's_gap_eV": {"r²SCAN": 1.24, "HSE06": 2.42, "DD-PBE0": 3.53, "HISS": 3.3, "HSE06, relaxed": 2.49}, "calculated_static_permittivity_in_the_correction": 11.0, "charges": [{"charge": "+1", "starting_structures": "26", "it_is": "a chloride ion", "its_anions": [{"atom": "Cl", "its_metals_(and_how_many_O_each_has)": "In at 2.56 Å (5 O), In at 2.58 Å (5 O), Zn at 2.64 Å (4 O)", "Bader_charge_e": -0.66}], "from_the_chosen_site_Å": 0.35, "film's_change": {"furthest_move": "Zn by 3.38 Å", "move_over_0.5_Å": "2 Zn, 3 In and 4 O", "bonds_broken": "3 In–O and 2 Zn–O", "bonds_made": "3 In–O and 3 Zn–O"}, "atoms_within_3.5_Å_xyz": "Cl 0.00 0.00 0.00; In -1.11 -0.67 2.21; In 2.38 0.71 -0.70; Zn -0.33 -2.59 -0.40; O -0.97 -1.69 -2.02; O 1.11 1.58 -2.34; O 1.99 2.21 0.68; O -2.71 0.46 1.38; O 1.62 -2.76 -0.16; O -2.50 1.29 -1.55; Ga -2.60 1.90 0.26; O -1.55 -2.52 1.34; O 2.98 -0.28 1.35; O -0.10 0.86 3.19; O 0.79 -1.77 2.79; In -0.83 1.94 -2.70; Zn -2.47 -0.60 -2.35; O -1.37 3.02 0.99", "its_own_atoms'_wavenumbers_cm⁻¹": [262, 206, 148], "formation_energy_eV": {"r²SCAN": 1.27, "HSE06": 1.62, "DD-PBE0": 2.1, "HISS": 2.17, "HSE06, relaxed": 1.66}, "of_which_the_images'_correction_in_r²SCAN_eV": 0.11, "to_add_for_a_free_energy_eV": {"against": "1 bar of Cl₂ and 0.2 bar of O₂"}}, {"charge": "−1", "starting_structures": "39, of which 25 shared their charge with a band, or had no bond to hold it", "it_is": "a chloride ion, with two electrons trapped near it", "its_anions": [{"atom": "Cl", "its_metals_(and_how_many_O_each_has)": "Zn at 2.35 Å (3 O), In at 2.57 Å (5 O), Zn at 2.76 Å (4 O), In at 2.93 Å (1 O)", "Bader_charge_e": -0.69}], "trapped_electrons": {"of_the_highest_filled_level": "In with 1 O has 38% (and gains 0.95 e)"}, "from_the_chosen_site_Å": 0.35, "film's_change": {"furthest_move": "In by 1.80 Å", "move_over_0.5_Å": "3 In, 1 O and 2 Zn", "bonds_broken": "4 In–O and 1 Zn–O", "bonds_made": "1 In–O, 1 Ga–O and 1 Zn–O"}, "atoms_within_3.5_Å_xyz": "Cl 0.00 0.00 0.00; Zn 0.51 2.25 -0.44; In -1.20 -0.68 2.17; Zn -0.40 -2.69 -0.48; In 1.88 -0.52 -2.19; O -0.96 -1.78 -2.12; O -2.72 0.58 1.29; O 0.70 1.94 -2.35; O 1.61 -2.74 -0.39; O -1.61 -2.52 1.18; O -0.05 0.65 3.17; O 2.85 -0.27 1.54; Ga -2.73 1.81 -0.03; O -1.35 2.97 -0.47; O 1.74 2.70 0.83; O 0.74 -1.99 2.64; O -2.81 1.05 -1.77", "its_own_atoms'_wavenumbers_cm⁻¹": [256, 214, 123], "trapped_electrons'_Kohn–Sham_level_from_the_conduction_edge_eV": {"r²SCAN": -0.18, "HSE06": -0.72, "DD-PBE0": -1.64, "HISS": -1.12, "HSE06, relaxed": -0.95}, "formation_energy_eV": {"r²SCAN": 2.59, "HSE06": 2.54, "DD-PBE0": 2.16, "HISS": 2.67, "HSE06, relaxed": 2.47}, "of_which_the_images'_correction_in_r²SCAN_eV": 0.09, "to_add_for_a_free_energy_eV": {"against": "1 bar of Cl₂ and 0.2 bar of O₂"}}], "between_the_charges'_forms_in_r²SCAN_Å": {"+1 and −1": 0.2}, "levels_from_the_conduction_edge_eV": {"(+1/−1)": {"r²SCAN": 0.66, "HSE06": 0.46, "DD-PBE0": 0.03, "HISS": 0.25, "HSE06, relaxed": 0.41}}, "stablest_of_these_charges_at_the_conduction_edge,_before_any_hop": {"r²SCAN": "+1", "HSE06": "+1", "DD-PBE0": "+1", "HISS": "+1", "HSE06, relaxed": "+1"}, "those_methods_agree_on_it": true, "formation_energy_of_this_site's_bare_vacancy,_before_any_settling_elsewhere,_by_charge_eV": {"+2": {"r²SCAN": 3.12, "HSE06": 3.48, "DD-PBE0": 4.5, "HISS": 4.65, "HSE06, relaxed": 3.55}, "0": {"r²SCAN": 3.41, "HSE06": 3.2, "DD-PBE0": 3.29, "HISS": 3.63, "HSE06, relaxed": 3.19}}, "energy_of_filling_it_from_½Cl₂,_with_electrons_at_the_conduction_edge_eV": {"from charge 0 to +1": {"r²SCAN": -2.14, "HSE06": -1.58, "DD-PBE0": -1.19, "HISS": -1.46, "HSE06, relaxed": -1.53}, "from charge +2 to +1": {"r²SCAN": -1.86, "HSE06": -1.86, "DD-PBE0": -2.4, "HISS": -2.48, "HSE06, relaxed": -1.89}}, "if_it_parts_into_that_vacancy_and_a_distant_ion": {"added_ions_compared_in_this_cell": 1, "formation_energy_of_the_lowest_at_−1_eV": {"r²SCAN": -0.98, "HSE06": -0.86, "DD-PBE0": -1.36, "HISS": -1.32, "HSE06, relaxed": -0.9}, "its_sum_with_the_neutral_vacancy's_eV": {"r²SCAN": 2.43, "HSE06": 2.34, "DD-PBE0": 1.93, "HISS": 2.31, "HSE06, relaxed": 2.29}, "that_sum_over_the_searched_form_at_−1_eV": {"r²SCAN": -0.16, "HSE06": -0.2, "DD-PBE0": -0.23, "HISS": -0.36, "HSE06, relaxed": -0.18}, "level_(+1/−1)_with_that_sum,_from_the_conduction_edge_eV": {"r²SCAN": 0.58, "HSE06": 0.36, "DD-PBE0": -0.09, "HISS": 0.07, "HSE06, relaxed": 0.31}}, "notes": ["At charge +1, this is the form into which it settled while its hops were searched, 0.07 eV under the first search's lowest in r²SCAN. ", "At charge +1, the film doesn't go back once the defect is undone, but in r²SCAN stays 0.40 eV over where it began.", "At charge −1, in r²SCAN, the highest filled level lies over the conduction edge or within 0.3 eV of it, so in a larger cell the band may take its electrons.", "In r²SCAN, HSE06, DD-PBE0, HISS and relaxed HSE06 it's a shallow donor here, unless the ion can leave its site behind, and this form at −1 is at most metastable."], "note_on_the_runs": "A run of rough relaxations has up to four, with the time of all and the steps of the longest.", "run_times": ["rough r²SCAN relaxations of a search, in our DFT code, 34 runs (168 atoms): 109 to 2,602 s each on 4 vCPUs (AMD EPYC, Intel Xeon).", "relaxations with a learned potential, and not DFT (168 atoms): 7 s on one shared H100.", "r²SCAN relaxation and single point, in our DFT code, 6 runs (168 atoms): 159 to 736 s each on 8 vCPUs (AMD EPYC, Intel Xeon).", "single points in HSE06, DD-PBE0, HISS, with the search for lower states, in our DFT code, 3 runs (168 atoms): 44 to 51 s each on one H100.", "HSE06 relaxation and single point, in our DFT code, 2 runs (168 atoms): 25 to 27 s each on one H100.", "r²SCAN force constants by finite differences, in our DFT code, 4 runs (168 atoms): 180 to 916 s each on 8 vCPUs (AMD EPYC, Intel Xeon).", "the molecule Cl₂ in each method, with its modes, in our DFT code (2 atoms): 701 s on 8 vCPUs (Intel Xeon).", "the molecule O₂ in each method, in our DFT code (2 atoms): 229 s on 8 vCPUs (AMD EPYC).", "HSE06 relaxation and single point, in our DFT code (168 atoms): 828 s on 16 vCPUs (Intel Xeon).", "rough r²SCAN relaxations of a search, in our DFT code (168 atoms): 53 s on 8 vCPUs (AMD EPYC).", "single points in HSE06, DD-PBE0, HISS, with the search for lower states, in our DFT code (168 atoms): 41 s on one H200.", "HSE06 relaxation and single point, in our DFT code (168 atoms): 25 s on one H200.", "single points in r²SCAN, HSE06, DD-PBE0, HISS, with the search for lower states, in our DFT code (168 atoms): 127 s on one H200.", "single points in HSE06, with the search for lower states, in our DFT code (168 atoms): 36 s on one H200."]}